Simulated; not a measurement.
{"series": "Exchange of hydroxide, oxide or water for C₆H₆O₂, to give M(IV) with 1 × catecholate, at a net charge of −2", "what_changes": "the element M", "about": "These values are gathered from the members' own records, and the series may have further members that aren't given here. A pair of members is compared in the methods that have both. The methods disagree on it if two put it in opposite orders, each by more than any stated margin, and it's otherwise too close to tell if one is within that margin. Signs are counted likewise. A percentage is null where the mean size is within the margin. Agreement between methods doesn't show that they're right.", "quantities": [{"quantity": "log₁₀ K of exchange, with 12 outer waters", "methods_and_checks": ["Single points in def2-TZVPD and SMD water, with any CCSD(T) in a local approximation (DLPNO) and near its basis limit, on B3LYP-D4's structures and vibrations of the lowest forms that a learned potential proposed, at 25 °C. Any CCSD(T) has ωB97M-V's outer waters. All methods share their arrangements, which scatter by about 6 kJ/mol a solute, so small differences between members may be chance. We found too few measured constants of this sort to check it. As a rough guide, this is the check of our binding constants. Against 553 binding constants that were measured, or follow from measured constants, ωB97M-V's values with 12 outer waters were 2.5 powers of ten off on average (50% of their mean size), with a mean error of +1.8.", {"for": ["Ti"], "about": "The local approximation can err more for a metal's oxo ions than for other species. On seven such reactions it was within 0.04 eV of canonical CCSD(T) for four, and off by 1.0, 2.2 and 2.3 powers of ten for the rest, the last being for HMnO₄'s pKa with no outer waters, which it puts at −2.0 against the canonical −4.3 (about 50% off)."}], "members": [{"member": "Si", "note": "[SiO₂(OH)₂]²⁻ + C₆H₆O₂ ⇌ [SiO(C₆H₄O₂)(OH)₂]²⁻ + H₂O.", "ωB97M-V": 0.9, "PBE0-D3(BJ)": 1.8, "r²SCAN-D4": 0.4, "CCSD(T)": 1.6}, {"member": "Ti", "note": "[TiO(OH)₄]²⁻ + C₆H₆O₂ ⇌ [TiO(C₆H₄O₂)(OH)₂]²⁻ + 2 H₂O.", "ωB97M-V": 7.2, "PBE0-D3(BJ)": 10.0, "r²SCAN-D4": 8.7, "CCSD(T)": 9.2}, {"member": "Ge", "note": "[Ge(OH)₆]²⁻ + C₆H₆O₂ ⇌ [Ge(C₆H₄O₂)(OH)₄]²⁻ + 2 H₂O.", "ωB97M-V": 9.9, "PBE0-D3(BJ)": 11.3, "r²SCAN-D4": 10.1, "CCSD(T)": 11.5}, {"member": "Sn", "note": "[Sn(OH)₆]²⁻ + C₆H₆O₂ ⇌ [Sn(C₆H₄O₂)(OH)₄]²⁻ + 2 H₂O.", "ωB97M-V": 9.6, "PBE0-D3(BJ)": 11.1, "r²SCAN-D4": 9.8, "CCSD(T)": 11.0}, {"member": "Hf", "note": "[Hf(OH)₆]²⁻ + C₆H₆O₂ ⇌ [Hf(C₆H₄O₂)(OH)₄]²⁻ + 2 H₂O. Its record lists a doubt.", "ωB97M-V": 9.1, "PBE0-D3(BJ)": 10.4, "r²SCAN-D4": 9.7, "CCSD(T)": 10.5}], "agreement": {"margin": 0.5, "all methods": {"on_each_member's_sign": {"agree": 4, "disagree": 0, "too_close_to_tell": 1}, "on_each_pair's_order": {"agree": 6, "disagree": 0, "too_close_to_tell": 4}}, "PBE0-D3(BJ) against ωB97M-V": {"on_each_member's_sign": {"agree": 5, "disagree": 0}, "on_each_pair's_order": {"agree": 7, "disagree": 0, "too_close_to_tell": 3}, "mean_difference": 1.58, "mean_absolute_difference_as_percent_of_the_mean_size": 21.5, "mean_absolute_difference_in_changes_between_members_as_percent_of_their_mean_size": 19.6}, "r²SCAN-D4 against ωB97M-V": {"on_each_member's_sign": {"agree": 4, "disagree": 0, "too_close_to_tell": 1}, "on_each_pair's_order": {"agree": 7, "disagree": 0, "too_close_to_tell": 3}, "mean_difference": 0.4, "mean_absolute_difference_as_percent_of_the_mean_size": 8.2, "mean_absolute_difference_in_changes_between_members_as_percent_of_their_mean_size": 21.6}, "CCSD(T) against ωB97M-V": {"on_each_member's_sign": {"agree": 5, "disagree": 0}, "on_each_pair's_order": {"agree": 8, "disagree": 0, "too_close_to_tell": 2}, "mean_difference": 1.42, "mean_absolute_difference_as_percent_of_the_mean_size": 19.3, "mean_absolute_difference_in_changes_between_members_as_percent_of_their_mean_size": 13.7}}}, {"quantity": "log₁₀ K of exchange, with no outer waters", "methods_and_checks": ["Single points in def2-TZVPD and SMD water, with any CCSD(T) in a local approximation (DLPNO) and near its basis limit, on B3LYP-D4's structures and vibrations of the lowest forms that a learned potential proposed, at 25 °C. Each species' form was chosen by ωB97M-V, allowing for outer waters, and so needn't be its lowest without them, or in another method. We found too few measured constants of this sort to check it. As a rough guide, this is the check of our binding constants. Against 553 binding constants that were measured, or follow from measured constants, ωB97M-V's values with no outer waters were 9.3 powers of ten off on average (185% of their mean size), with a mean error of +9.3.", {"for": ["Ti"], "about": "The local approximation can err more for a metal's oxo ions than for other species. On seven such reactions it was within 0.04 eV of canonical CCSD(T) for four, and off by 1.0, 2.2 and 2.3 powers of ten for the rest, the last being for HMnO₄'s pKa with no outer waters, which it puts at −2.0 against the canonical −4.3 (about 50% off)."}], "members": [{"member": "Si", "note": "[SiO₂(OH)₂]²⁻ + C₆H₆O₂ ⇌ [SiO(C₆H₄O₂)(OH)₂]²⁻ + H₂O.", "ωB97M-V": 7.7, "PBE0-D3(BJ)": 8.8, "r²SCAN-D4": 9.3, "LC-ωPBE-D3(BJ)": 7.9, "CCSD(T)": 8.4}, {"member": "Ti", "note": "[TiO(OH)₄]²⁻ + C₆H₆O₂ ⇌ [TiO(C₆H₄O₂)(OH)₂]²⁻ + 2 H₂O.", "ωB97M-V": 12.1, "PBE0-D3(BJ)": 13.4, "r²SCAN-D4": 13.5, "LC-ωPBE-D3(BJ)": 12.9, "CCSD(T)": 14.0}, {"member": "Ge", "note": "[Ge(OH)₆]²⁻ + C₆H₆O₂ ⇌ [Ge(C₆H₄O₂)(OH)₄]²⁻ + 2 H₂O.", "ωB97M-V": 13.1, "PBE0-D3(BJ)": 13.7, "r²SCAN-D4": 13.8, "LC-ωPBE-D3(BJ)": 13.7, "CCSD(T)": 14.7}, {"member": "Sn", "note": "[Sn(OH)₆]²⁻ + C₆H₆O₂ ⇌ [Sn(C₆H₄O₂)(OH)₄]²⁻ + 2 H₂O.", "ωB97M-V": 11.0, "PBE0-D3(BJ)": 11.7, "r²SCAN-D4": 11.7, "LC-ωPBE-D3(BJ)": 11.6, "CCSD(T)": 12.3}, {"member": "Hf", "note": "[Hf(OH)₆]²⁻ + C₆H₆O₂ ⇌ [Hf(C₆H₄O₂)(OH)₄]²⁻ + 2 H₂O. Its record lists a doubt.", "ωB97M-V": 11.4, "PBE0-D3(BJ)": 12.5, "r²SCAN-D4": 12.3, "LC-ωPBE-D3(BJ)": 11.8, "CCSD(T)": 12.8}], "agreement": {"margin": 0.5, "all methods": {"on_each_member's_sign": {"agree": 5, "disagree": 0}, "on_each_pair's_order": {"agree": 8, "disagree": 0, "too_close_to_tell": 2}}, "PBE0-D3(BJ) against ωB97M-V": {"on_each_member's_sign": {"agree": 5, "disagree": 0}, "on_each_pair's_order": {"agree": 8, "disagree": 0, "too_close_to_tell": 2}, "mean_difference": 0.96, "mean_absolute_difference_as_percent_of_the_mean_size": 8.7, "mean_absolute_difference_in_changes_between_members_as_percent_of_their_mean_size": 15.1}, "r²SCAN-D4 against ωB97M-V": {"on_each_member's_sign": {"agree": 5, "disagree": 0}, "on_each_pair's_order": {"agree": 8, "disagree": 0, "too_close_to_tell": 2}, "mean_difference": 1.06, "mean_absolute_difference_as_percent_of_the_mean_size": 9.6, "mean_absolute_difference_in_changes_between_members_as_percent_of_their_mean_size": 21.0}, "LC-ωPBE-D3(BJ) against ωB97M-V": {"on_each_member's_sign": {"agree": 5, "disagree": 0}, "on_each_pair's_order": {"agree": 9, "disagree": 0, "too_close_to_tell": 1}, "mean_difference": 0.52, "mean_absolute_difference_as_percent_of_the_mean_size": 4.7, "mean_absolute_difference_in_changes_between_members_as_percent_of_their_mean_size": 11.8}, "CCSD(T) against ωB97M-V": {"on_each_member's_sign": {"agree": 5, "disagree": 0}, "on_each_pair's_order": {"agree": 9, "disagree": 0, "too_close_to_tell": 1}, "mean_difference": 1.38, "mean_absolute_difference_as_percent_of_the_mean_size": 12.5, "mean_absolute_difference_in_changes_between_members_as_percent_of_their_mean_size": 22.7}}}, {"quantity": "the product's shortest bond from the centre to that ligand, in Å", "methods_and_checks": ["B3LYP-D4 in C-PCM water, with no outer waters. Each species' form was chosen by ωB97M-V, allowing for outer waters, and so needn't be its lowest without them, or in another method."], "members": [{"member": "Si", "note": "In [SiO(C₆H₄O₂)(OH)₂]²⁻.", "B3LYP-D4": 1.691}, {"member": "Ti", "note": "In [TiO(C₆H₄O₂)(OH)₂]²⁻.", "B3LYP-D4": 2.038}, {"member": "Ge", "note": "In [Ge(C₆H₄O₂)(OH)₄]²⁻.", "B3LYP-D4": 1.967}, {"member": "Sn", "note": "In [Sn(C₆H₄O₂)(OH)₄]²⁻.", "B3LYP-D4": 2.128}, {"member": "Hf", "note": "In [Hf(C₆H₄O₂)(OH)₄]²⁻.", "B3LYP-D4": 2.165}]}]}